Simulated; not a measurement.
{"formula": "CuInSe2", "space_group": "I-42d", "property": "barrier to an atom's migration", "of": {"atom": "Cu", "mechanism": "vacancy", "path": "the easiest"}, "method": {"name": "r²SCAN in a supercell, on paths from nudged elastic bands in the learned potential PET-MAD", "program": "The DFT code, with UPET 0.3.1 and ASE 3.30 for the paths", "known_error": "For vacancies in eight pure metals in our tests, plain r²SCAN missed measured barriers by 0.12 eV on average."}, "notes": ["The barrier is the least energy, above the lowest form of one isolated vacancy, at which the hops that were found join into an endless path. The energy to make the vacancy, its binding to other defects, and zero-point motion are left out.", "The supercell has 64 atoms and repeats every 11.6 Å, with the crystal's lattice held. The vacancy is neutral, since the crystal comes out as a metal. If the real one has a gap, its vacancy may be charged, and have another barrier.", "The potential's own values, the neighbours at the saddle and the size corrections come from structures that the learned potential PET-MAD relaxed and DFT didn't. The potential was trained on r²SCAN.", "Each energy has its own size correction, for the strain between the defect and its periodic copies, which the potential finds in a cell of 320 atoms.", "The search follows a limited number of forms and hops, and can miss a lower path.", "Fixed settings of the search for hops, unless a run says otherwise: BFGS relaxes the defect's forms to 0.015 eV/Å or for 150 steps, whichever comes first. A band starts with 5 to 9 images between its ends, and has springs of 1 eV/Å² and the improved tangent. FIRE moves it to 0.3 eV/Å or for 25 steps, and then, with its top image climbing and looser limits for the others, to 0.04 eV/Å or for 80 steps. A band that passes a resting place is split there. A top image that hasn't settled is then moved on its own, by BFGS. A hop is given up if its ends relax to other places, if over 0.12 eV/Å is left on its top image, or if an atom jumps over 2.2 Å between images. In a larger cell BFGS relaxes each form and saddle to 0.01 eV/Å or for 110 steps, with a saddle kept from moving along its band. Any band still running 120 minutes into the search is stopped, and so is any relaxation at 180 minutes.", "Fixed settings of DFT's correction of a hop: it takes up to 10 quasi-Newton steps, which start from the potential's force constants and move no atom over 0.2 Å. They end once the next is predicted to change the energy by under 0.02 eV, or 0.06 after the last that is allowed, and that change is added. A saddle whose first forces reach 0.15 eV/Å (rms) is also tested by a step off it.", "The remaining notes are on the crystal's structure and ground state.", "r²SCAN puts Cu's and Ag's filled d levels too high, so such a compound's gap is typically 0.6 to 1.1 eV too narrow, and can close."], "structure": {"cell": {"a": 5.803, "c": 11.672}, "sites": [["Cu", "4a", 0, 0, 0], ["In", "4b", 0, 0, 0.5], ["Se", "8d", 0.2203, 0.25, 0.125]], "relaxed_in": "r²SCAN", "starting_structure": "a measured one from the Crystallography Open Database"}, "values": {"barrier_eV": 1.12, "path_crosses_the_crystal": "in all three directions", "hops_calculated_in_DFT": [{"between": "two Cu sites", "length_Å": 4.12, "direction": "along ⟨201⟩", "saddle_above_the_lowest_form_eV": 1.12}, {"between": "two Cu sites", "length_Å": 5.8, "direction": "along a", "saddle_above_the_lowest_form_eV": 1.2}], "neighbours_of_the_moving_atom": {"at_the_limiting_saddle": "3 Se at 2.31 to 2.50 Å and 1 In at 2.83 Å", "nearest_other_atom_there": "Se at 3.44 Å", "nearest_Se_there_had_they_not_moved": "2.05 to 2.64 Å", "nearest_Se_when_it_is_on_its_lattice_site": "4 at 2.42 Å"}, "size_correction_in_the_barrier_eV": -0.01, "by_the_learned_potential_alone": {"barrier_eV": 1.06, "energies_along_the_limiting_hop_without_size_correction_eV": [0.0, 0.13, 0.46, 0.96, 1.06, 0.91, 0.4, 0.13, 0.0], "limiting_hop_bows_by_Å": 1.0}}, "ground_state": {"method": "r²SCAN", "program": "dft", "energy_above_hull_meV_per_atom": 0, "magnetic_order": "none"}, "notes_on_the_results": {"notes": ["For the lowest vacancy, the limiting saddle and the other saddle, DFT's energy is that of a structure which the potential relaxed and DFT didn't, since DFT's forces on it were already small.", "On the potential's vacancy and saddle, r²SCAN found forces of 0.02 eV/Å (rms), so small that the energy to be gained by relaxing was only estimated.", "In the supercell the potential has 1.06 eV for the saddle that limits its own easiest path, and on the same structures, with no atom moved, a second potential, PET-OMat, has 1.05 eV."]}, "run_times": {"this_property": ["The learned potential PET-MAD, relaxations and nudged elastic bands for a vacancy's hops (63 atoms, at least 2 paths, minima and saddles relaxed again with 319 atoms): 2.4 min on 16 vCPUs (AMD EPYC).", "The learned potential PET-MAD, finite-difference Hessian to precondition DFT's steps, 3 runs (63 atoms): 32 to 33 s each on 4 vCPUs (AMD EPYC), summing to 98 s.", "r²SCAN single point, 3 runs (63 atoms, 32 k-points): 3.8 to 15 min each on 16 vCPUs (AMD EPYC), summing to 28 min.", "Together these used 8.2 vCPU-hours."]}}